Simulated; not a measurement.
{"formula": "Ni3Rh2Pt6", "space_group": "P-1", "property": "magnetic ground state among collinear orders", "method": {"name": "r²SCAN", "program": "dft", "known_error": "On metals of V to Ni other than oxides and halides in our tests, it told rightly whether a magnet has a net moment or is an antiferromagnet in 82 of 96, made strong magnets' net moments 14% too large on average, and gave moments to 13 of 22 that have no magnetic order. Its competing phases and elements may have used any of our builds. Put on one zero, their energies agreed within 0.13 meV per atom in nine of ten, but about one magnetic run in fifty ended in another state."}, "notes": ["The moments are spins alone, and a site's is that within a sphere whose radius is about 0.4 of its atom's shortest bond.", "A label such as Ni1 counts that element's sites, in the structure's order.", "The values with spin–orbit coupling rest on a further run, with no atom moved and the spins started along c. All the others leave it out.", "Moments that are too large can reverse the polarisation's sign, as they do in iron.", "In our tests r²SCAN made most magnetic metals' net moments too large, a few by over half. A weak moment can be several times too large, and even a large one may not be real.", "The magnetic orders were compared without spin–orbit coupling, which is strong on Rh, and can change which is lowest."], "caution": "Some of these results are doubtful; see the notes after them.", "structure": {"cell": {"a": 4.674, "b": 6.041, "c": 6.053, "alpha": 107.43, "beta": 104.79, "gamma": 96.96}, "sites": [["Ni", "1a", 0, 0, 0], ["Ni", "2i", 0.3646, 0.2771, 0.4578], ["Rh", "2i", 0.1798, 0.6359, 0.7213], ["Pt", "2i", 0.0904, 0.8181, 0.3646], ["Pt", "2i", 0.2748, 0.4474, 0.0999], ["Pt", "2i", 0.4609, 0.0829, 0.8156]], "relaxed_in": "r²SCAN", "starting_structure": "a calculated one from the Alexandria database"}, "values": {"magnetic_order": "ferromagnetic", "kind_of_order_is_decided_in_this_method": true, "net_moment_μB_per_formula_unit": 7.43, "magnetisation_T": 0.56, "site_moments_μB": {"Ni1": 1.07, "Ni2": 1.06, "Rh": 1.02, "Pt1": 0.44, "Pt2": 0.41, "Pt3": 0.44}, "spin_polarisation_at_fermi_level_percent": -40, "with_spin_orbit": {"sizes_of_spin_moments_μB": {"Ni": 1.03, "Rh": 0.94, "Pt": 0.38}, "net_spin_moment_μB_per_formula_unit": 6.92}, "without_it_on_the_same_k_points": {"sizes_of_spin_moments_μB": {"Ni": 1.06, "Rh": 1.01, "Pt": 0.43}, "net_spin_moment_μB_per_formula_unit": 7.41}, "list_of_orders": [{"order": "parallel spins", "energy_meV_per_magnetic_atom": 0}, {"order": "spins opposed in none of the Ni2–Rh pairs at 2.66 Å, all of the Pt2–Pt2 pairs at 2.78 Å and all of the Ni2–Ni2 pairs at 3.85 Å (0.6 μB on Rh and 0.2 μB on only 1/3 of the Pt)", "energy_meV_per_magnetic_atom": 52}, {"order": "spins opposed in all of the Ni1–Pt3 pairs at 2.66 Å, none of the Ni2–Rh pairs at 2.66 Å, none of the Pt2–Pt2 pairs at 2.78 Å and none of the Ni2–Ni2 pairs at 3.85 Å (0.7 μB on Rh and 0.2 μB on Pt)", "energy_meV_per_magnetic_atom": 53}]}, "ground_state": {"method": "r²SCAN", "program": "dft", "energy_above_hull_meV_per_atom": 49}, "notes_on_the_results": {"notes": ["By their coarse meshes of k-points, the list's energies can be several meV off.", "The polarisation is averaged over about 0.1 eV, and is negative since it favours the minority spin.", "This is the lowest state found from 49 collinear starts. The list's distances and energies, per Ni or Rh atom, are from rougher runs with fewer k-points, on the structure relaxed from parallel spins. With the two compared states relaxed and with the full k-points, the best other state (spins opposed in none of the Ni2–Rh pairs at 2.66 Å and all of Ni2–Ni2 at 3.85 Å) lies 46 meV per Ni or Rh atom higher. The list leaves out further states, from +56 up."]}}